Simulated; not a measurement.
{"formula": "IrSiTe", "space_group": "P2_1/c", "property": "dielectric response", "method": {"name": "r²SCAN perturbation theory, at 0 K", "program": "dft"}, "notes": ["In our tests on crystals that have gaps under 1.5 eV and no Pb or Bi, the electronic permittivity was up to 40% off.", "The indices and the reflectance, at normal incidence, hold well below the gap and above the vibrations, and the polarisability is by Clausius and Mossotti's relation. A single permittivity is a mean over directions, and the single index and the reflectance follow from the mean electronic permittivity. The principal indices are listed lowest first, and the birefringence is their spread.", "Tensors have x along a and y in the plane of a and b, and a Born tensor is that of the atom at its site's listed position, with a row for each direction of the field.", "The listed frequencies are harmonic, at Γ and transverse, with each degenerate set given once. Stability away from Γ wasn't calculated.", "The values leave out spin–orbit coupling."], "caution": "Some of these results are doubtful; see the notes after them.", "values": {"static_permittivity": 22.2, "electronic_permittivity": 16.6, "ionic_permittivity": 5.57, "refractive_index": 4.07, "principal_refractive_indices": [3.931, 4.002, 4.279], "birefringence": 0.348, "reflectance_below_the_gap": 0.367, "electronic_polarisability_Å3_per_formula_unit": 11.7, "static_permittivity_tensor": [[21.8, 0, -0.4], [0, 23.9, 0], [-0.4, 0, 20.8]], "electronic_permittivity_tensor": [[16.0, 0, -0.1], [0, 18.3, 0], [-0.1, 0, 15.5]], "born_charges_e": [{"site": "Ir", "mean": -4.54, "tensor": [[-4.57, -0.67, -0.26], [-0.51, -4.3, 0.38], [-0.01, 0.03, -4.75]]}, {"site": "Si", "mean": 3.39, "tensor": [[3.66, -0.38, -0.03], [-0.52, 3.25, 0.11], [-0.05, 0.12, 3.27]]}, {"site": "Te", "mean": 1.15, "tensor": [[0.91, -0.03, 0.28], [-0.05, 1.05, -0.2], [0.06, 0.2, 1.49]]}], "infrared_active_frequencies_cm-1": [111, 127, 149, 161, 163, 172, 174, 180, 181, 300, 303, 328, 338, 429, 429], "permittivity_that_each_adds": [0.0, 0.29, 0.05, 0.03, 0.69, 0.32, 0.14, 0.45, 0.2, 0.88, 0.77, 0.01, 1.15, 0.35, 0.25], "other_optical_frequencies_cm-1": [93, 96, 118, 119, 156, 160, 169, 172, 172, 184, 194, 201, 289, 304, 306, 321, 423, 476], "highest_polar_longitudinal_frequency_cm-1": 446}, "structure": {"cell": {"a": 6.358, "b": 6.289, "c": 6.363, "beta": 113.54}, "sites": [["Ir", "4e", 0.2108, 0.016, 0.2058], ["Si", "4e", 0.143, 0.1477, 0.8328], ["Te", "4e", 0.3405, 0.6191, 0.1417]], "relaxed_in": "r²SCAN", "starting_structure": "a calculated one from the Alexandria database"}, "ground_state": {"method": "r²SCAN", "program": "dft", "energy_above_hull_meV_per_atom": 0, "magnetic_order": "none"}, "notes_on_the_results": {"notes": ["The k-mesh may be coarse for the vibrations. It wasn't refined further, since a small error in their forces would change the static permittivity by under 4%.", "The least direct gap is only 1.37 eV in r²SCAN, whose gaps are usually too narrow, so the electronic permittivity and the figures that grow with it may be too large. In our tests r²SCAN's ε∞ was 7% above measurement in GaAs, but 29% in Cu₂O, whose band edge has d states.", "Of the 5.57 that the ions add to the mean permittivity, 1.15 comes from the vibration at 338 cm⁻¹ (kinetic energy 91% Si), 0.88 from that at 300 cm⁻¹ (94% Si) and 0.77 from that at 303 cm⁻¹ (92% Si). The lowest vibration that adds 0.1 or more is at 127 cm⁻¹ (48% Ir and 47% Te), and adds 0.29. The polar vibrations' mean frequency, weighted by what each adds and taken over inverse squares, is 221 cm⁻¹.", "The lowest optical vibration's kinetic energy is 52% Te and 42% Ir, and the highest one's 97% Si.", "The structure's symmetry forbids piezoelectricity.", "The remaining notes are on the crystal's structure and ground state.", "Without spin–orbit coupling, a narrow gap in r²SCAN of a compound of Sb, Te, Hg or Tl can be too wide as well as too narrow."], "on_the_method": {"known_error": "In our tests against measurements, in r²SCAN, electronic permittivities over 5, in transition metals' compounds, were typically 16% too high (12 crystals), and static ones from 20 to 40 were 16% off (20, mostly measured at room temperature)."}}, "run_times": {"this_property": ["r²SCAN DFPT Γ-point phonons, permittivity and Born charges with their ground state (12 atoms, 90 k-points, 504-point k-mesh for the density and further k-points of its own for the field's response): 6.7 min on 16 vCPUs (Intel Xeon)."]}}